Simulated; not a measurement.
{"formula": "Na3La9O3(BO3)8", "space_group": "P-62m", "property": "band gap", "method": {"name": "HSE06, without phonons or spin–orbit coupling, but for the values that name the coupling", "program": "dft", "known_error": "In our tests on crystals other than halides to which it gave 4 to 6 eV, HSE06 missed 14 measured band gaps by 0.4 eV on average, nearly always too narrow, and 28 edges of absorption by as much, either way."}, "values": {"band_gap_eV": 5.69, "gap_type": "direct", "valence_top_at": "Γ", "conduction_bottom_at": "Γ", "least_direct_gap_eV": 5.69, "band_gap_with_spin_orbit_eV": 5.7}, "structure": {"cell": {"a": 8.901, "c": 8.697}, "sites": [["Na", "3f", 0.3342, 0, 0], ["La", "3g", 0.2832, 0, 0.5], ["La", "6i", 0.652, 0, 0.2331], ["B", "2c", "1/3", "2/3", 0], ["B", "2e", 0, 0, 0.2081], ["B", "4h", "1/3", "2/3", 0.3227], ["O", "3g", 0.7427, 0, 0.5], ["O", "6i", 0.1552, 0, 0.2106], ["O", "6j", 0.1833, 0.6781, 0], ["O", "12l", 0.1794, 0.5134, 0.3169]], "relaxed_in": "r²SCAN", "starting_structure": "a measured one from the Crystallography Open Database"}, "ground_state": {"method": "r²SCAN", "program": "dft", "energy_above_hull_meV_per_atom": 0, "band_gap_eV": 4.54, "magnetic_order": "none"}, "notes_on_the_results": {"notes": ["The gap with spin–orbit coupling is HSE06's, plus the 0.01 eV that the coupling adds to the gap in r²SCAN on this structure."]}, "run_times": {"this_property": ["HSE06 single point with band energies (47 atoms, 3×3×3 k-mesh, bands at 4 k-points): 60 s on 32 vCPUs (AMD EPYC).", "r²SCAN+SOC single point with band energies (47 atoms, 3×3×3 k-mesh, with a search for the band edges over many further k-points): 2.1 min on 16 vCPUs (AMD EPYC).", "Together these used 66 vCPU-minutes.", "Of these, the runs added for a study of the band edges with spin–orbit coupling (methods run: r²SCAN+SOC) used 34 vCPU-minutes.", "A calculation may also rest on runs that weren't added for it."]}}